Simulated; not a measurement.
{"formula": "Hg2SnBr2", "space_group": "R-3m", "property": "relaxed structure and formation energy", "method": {"name": "r²SCAN+rVV10", "program": "our DFT code", "known_error": "On layered crystals in our tests, it missed measured formation enthalpies by 0.08 eV per atom and volumes by 1.9% on average. Its competing phases and elements may have used any of our builds. Put on one zero, their energies agreed within 0.13 meV per atom in nine of ten, but about one magnetic run in fifty ended in another state."}, "notes": ["A learned potential took the relaxation's first steps, and DFT finished it. No distortion of lower symmetry was looked for, except any that an order of spins or orbitals brings, so the crystal may be unstable against one.", "The values with spin–orbit coupling rest on a further run, with no atom moved. All the others leave it out. In our tests on six compounds, our DFT code and VASP differed by 0.01 eV per atom on average in the coupling's effect on the formation energy.", "The hull is built from a list of measured and predicted phases of these elements, in the same method. Most of those were relaxed by a learned potential and then loosely by DFT, which in a few left the potential's cell as it was.", "Our list of phases has no other structure of this formula, so none was compared.", "The gap in r²SCAN+rVV10 is typically 20 to 30% too narrow, by our tests."], "structure": {"cell": {"a": 4.178, "c": 33.563}, "sites": [["Hg", "6c", 0, 0, 0.1364], ["Sn", "3a", 0, 0, 0], ["Br", "6c", 0, 0, 0.3856]], "relaxed_in": "r²SCAN+rVV10", "before_relaxation": {"source": "a calculated one from the Alexandria database", "space_group": "R-3m", "cell": {"a": 4.394, "c": 34.442}, "sites": [["Hg", "6c", 0, 0, 0.1356], ["Sn", "3a", 0, 0, 0], ["Br", "6c", 0, 0, 0.3813]]}}, "values": {"formation_energy_eV_per_atom": -0.364, "energy_above_hull_meV_per_atom": 135, "cohesive_energy_eV_per_atom": 1.95, "band_gap_eV": 1.16, "gap_is_direct": true, "least_direct_gap_eV": 1.16, "density_g_per_cm3": 6.67, "volume_Å3_per_atom": 33.82, "magnetic_order": "none", "formation_energy_with_spin_orbit_eV_per_atom": -0.331, "band_gap_with_spin_orbit_eV": 1.1, "least_direct_gap_with_spin_orbit_eV": 1.1, "dimensions_of_bonding": 2, "is_polar": false, "nearest_neighbours_Å": {"Sn–Br": 2.98, "Hg–Hg": 3.15}, "neighbours": {"Hg": "3 Hg at 3.15 Å", "Sn": "6 Br at 2.98 Å [SnBr₆ octahedron]", "Br": "3 Sn at 2.98 Å"}, "lowest_mixture_of_other_formulas": [{"formula": "SnBr2", "space_group": "Pnma", "share_of_atoms": 0.6, "formation_energy_eV_per_atom": -0.832, "structure_is_from": "the Materials Project"}, {"formula": "Hg", "share_of_atoms": 0.4}], "energy_above_that_mixture_meV_per_atom": 135}, "notes_on_the_results": {"notes": ["Through its 6 Br, Sn shares edges with 6 Sn. That count leaves out Hg.", "The strongest bonds, judged by their lengths, form layers, and the shortest contact between those is Hg–Br at 3.71 Å.", "The formation energy is relative to solid Hg, grey Sn and solid Br₂.", "No moments survive from a start with parallel spins.", "The band gap is direct, at the zone-boundary point k = (0, 0, 1.5). Here k is in the reciprocal axes of the conventional cell."]}, "run_times": {"relaxation_and_ground_state": ["The learned potential PET-MAD, first guess at the structure, which DFT may not use (5 atoms): 7 s on 4 vCPUs (Intel Xeon).", "Our DFT code, r²SCAN+rVV10 single point, 2 runs (5 atoms): 4 s (49 k-points) and 8 s (64 k-points, spin-polarised) on 4 vCPUs (Intel Xeon).", "Our DFT code, r²SCAN+rVV10 relaxation (5 atoms, 64 k-points, 7 steps): 10 s on 4 vCPUs (Intel Xeon).", "Our DFT code, r²SCAN+rVV10 relaxation (5 atoms, 338 k-points, 5 steps): 6 s on 16 vCPUs (Intel Xeon).", "Our DFT code, r²SCAN+rVV10 single point with band energies, 2 runs (5 atoms, 64 k-points): 5 s (bands at 7 k-points) and 8 s (bands at 48 k-points) on 4 vCPUs (Intel Xeon).", "Our DFT code, r²SCAN+rVV10+SOC single point with band energies (5 atoms, 49 k-points, bands at 8 k-points): 7 s on 4 vCPUs (Intel Xeon).", "Together these used 4.9 vCPU-minutes."]}}